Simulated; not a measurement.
{"material": "amorphous Ge₄₉Se₅₁", "family": "infrared chalcogenide glasses", "design": {"base": "Ge", "second": "Se", "second_percent": 51, "third": null, "third_percent": 0, "fourth": null, "fourth_percent": 0}, "nominal_atomic_percent": {"Ge": 49.0, "Se": 51.0}, "method": "One cell of this glass, which learned potentials quenched from the melt and DFT then relaxed. One cell's values scatter about the glass's. The melts were cooled under a load, which was chosen to bring six trial glasses near their measured densities. So fast a quench leaves more disorder than a real glass has, and the composition may really crystallise or unmix. VASP then calculated the cells in r²SCAN+rVV10 at one k-point, without spin. A cell counts as relaxed if no force is over 0.15 eV/Å. A learned potential proposes how the ions follow a strain or a field, and directions in which it slides are pinned. That can leave one cell's modulus a fifth too high. The moduli are Voigt's averages, an upper bound. Neighbours are counted within 0.4 Å of the sum of their covalent radii but not across four-membered rings, and their means are over the atoms. The mean bond length averages each kind of bond's median. The formation energy is from the elements' crystals and molecules, whose runs had their own cutoff and k-meshes, with no correction. The electrons' responses are plain r²SCAN's. The spectrum is of independent electrons on a finer mesh, with the empty bands raised by HSE06's shift. Tauc's line is fitted where α is 100,000 to 400,000 per cm. The index is at 1550 nm, from that spectrum alone. The index leaves out the defects' absorption, below the Tauc gap or under 0.25 eV in r²SCAN. A nearly gapless cell's index can be a fifth from the others'.", "check_against_measurements": {"summary": "Against measurements on chalcogenide films and glasses, this method's mean error, and its root-mean-square error in a change, were: density 3% low and 4% (32 cases, and 1 with no value); Young's modulus 14% low and 20% (32 cases); index 7% high and 11% (18 cases); dielectric constant κ 4% high and 24% (8 cases, and 2 with no value); Tauc gap 22% low and 29% (27 cases). Over amorphous materials of all sorts, they were 1% high and 2% for 50 bond lengths, and 1% high and 13% for 53 coordination numbers. Between like materials the Tauc gap did no better than predicting no change. There were too few cases to judge dielectric constant κ. No formation energy or thermal conductivity was compared.", "properties": {"density": {"bar": "met", "least_change_taken_as_resolved": "10%"}, "Young's modulus": {"bar": "missed, with an error in a change of 20%, against a bar of 13% and 44% for predicting no change", "least_change_taken_as_resolved": "22%"}, "refractive index": {"bar": "missed, with an error in a change of 11%, against a bar of 3.5% and 22% for predicting no change", "least_change_taken_as_resolved": "13%"}, "mean bond length": {"bar": "missed, with an error in a change of 2.7% among films, against a bar of 2% and 22% for predicting no change", "least_change_taken_as_resolved": "4%"}, "mean coordination number": {"bar": "missed, with an error in a change of 13% (15% among films), against a bar of 10% and 69% for predicting no change", "least_change_taken_as_resolved": "17%"}}, "failed": {"Tauc gap, between like materials": "an error in a change of 29%, against a bar of 9% and 24% for predicting no change"}}, "atoms_in_the_cell": {"Ge": 49, "Se": 51}, "density_g_per_cm3": 4.756, "youngs_modulus_gpa": 25.899, "mean_coordination": 2.96, "mean_bond_length_angstrom": 2.504, "formation_energy_ev_per_atom": -0.129, "refractive_index": 3.528, "tauc_gap_ev": 0.792, "bulk_modulus_gpa": 19.814, "shear_modulus_gpa": 10.1, "hse06_gap_between_levels_at_gamma_ev": 0.546, "failures": ["It gave no response to a field. Its gap in r²SCAN is under 0.25 eV, which is too narrow for a finite field."], "structure_from_the_learned_potential": {"cubic_cell_side_angstrom": 13.849, "positions_angstrom": {"Ge": [[12.45, 2.934, 5.676], [9.971, 10.763, 10.551], [11.509, 8.238, 13.246], [12.335, 11.008, 7.866], [0.618, 11.175, 4.989], [6.803, 12.677, 11.176], [3.935, 1.835, 7.035], [9.354, 7.447, 9.113], [11.603, 8.403, 5.49], [11.199, 3.542, 9.669], [6.496, 9.174, 3.514], [13.633, 12.802, 10.799], [10.457, 2.336, 13.608], [12.589, 13.678, 4.344], [5.108, 11.548, 7.091], [11.779, 12.199, 0.117], [6.16, 13.096, 2.64], [8.685, 10.468, 0.12], [13.024, 4.085, 11.504], [1.052, 5.564, 6.957], [3.073, 1.074, 11.496], [2.174, 3.47, 8.028], [8.284, 5.792, 7.577], [2.395, 3.348, 4.444], [1.112, 6.951, 13.062], [5.87, 0.094, 13.397], [4.043, 9.354, 3.989], [5.366, 7.913, 6.962], [5.403, 3.716, 10.804], [9.29, 13.787, 5.358], [0.71, 0.566, 0.27], [0.878, 10.501, 0.038], [5.521, 2.778, 3.337], [9.984, 3.741, 5.619], [4.237, 6.348, 0.535], [1.55, 8.155, 7.186], [4.818, 0.083, 9.989], [5.83, 10.205, 0.277], [7.445, 7.154, 2.176], [10.876, 5.846, 0.486], [2.963, 0.199, 3.481], [1.305, 2.809, 11.004], [6.891, 7.948, 13.7], [10.269, 1.644, 2.465], [6.725, 9.181, 10.153], [3.796, 8.749, 0.446], [11.502, 7.476, 7.798], [9.964, 7.542, 3.609], [8.271, 4.19, 11.58]], "Se": [[12.597, 5.332, 7.765], [4.496, 9.487, 8.502], [12.601, 2.143, 3.282], [13.663, 6.399, 11.194], [5.302, 0.436, 4.563], [5.858, 2.042, 9.022], [5.396, 5.798, 2.523], [0.464, 2.006, 8.904], [2.358, 9.111, 2.357], [0.843, 5.095, 4.535], [11.284, 5.657, 2.842], [4.639, 2.286, 12.921], [2.878, 4.496, 10.152], [0.196, 8.577, 5.1], [10.421, 13.101, 3.129], [3.456, 12.987, 8.291], [4.492, 3.925, 5.422], [2.243, 5.091, 0.174], [10.136, 5.661, 10.694], [4.306, 12.807, 1.185], [2.549, 8.629, 12.219], [3.088, 2.55, 2.312], [5.356, 10.748, 11.756], [12.652, 0.583, 12.438], [0.541, 11.952, 7.306], [8.851, 4.37, 0.2], [8.719, 5.803, 5.165], [10.901, 10.655, 6.011], [3.31, 11.276, 5.18], [11.415, 0.733, 6.458], [10.809, 9.766, 1.275], [3.607, 7.42, 5.413], [9.324, 12.32, 12.413], [8.805, 3.458, 7.734], [8.7, 8.543, 12.297], [0.021, 12.427, 1.647], [13.624, 8.069, 0.852], [1.663, 1.358, 5.499], [8.614, 2.215, 4.32], [11.303, 12.566, 9.351], [7.571, 11.342, 3.381], [12.9, 10.762, 12.163], [12.479, 3.961, 0.022], [9.644, 2.15, 11.202], [5.697, 6.255, 12.503], [2.232, 13.017, 12.635], [5.905, 5.863, 8.023], [7.853, 11.161, 9.164], [12.993, 8.965, 8.955], [7.408, 0.778, 1.304], [7.213, 8.882, 5.845]]}}, "structure_relaxed_by_dft": {"cubic_cell_side_angstrom": 13.836, "positions_angstrom": {"Ge": [[12.639, 2.809, 5.706], [10.068, 10.78, 10.495], [11.542, 8.254, 13.197], [12.317, 11.021, 7.743], [0.684, 11.054, 4.84], [6.866, 12.77, 11.086], [3.797, 1.835, 7.145], [9.255, 7.445, 9.138], [11.493, 8.352, 5.545], [10.531, 3.219, 9.632], [6.489, 9.125, 3.605], [0.065, 12.667, 10.679], [10.553, 2.573, 13.562], [12.641, 13.6, 4.186], [5.062, 11.431, 7.224], [11.824, 12.053, 0.126], [6.148, 13.06, 2.634], [8.736, 10.698, 0.104], [12.766, 4.194, 11.528], [0.982, 5.561, 7.16], [2.997, 1.14, 11.399], [2.181, 3.508, 8.242], [8.264, 5.808, 7.51], [2.28, 3.216, 4.552], [1.145, 6.956, 13.084], [5.768, 0.104, 13.289], [4.043, 9.253, 4.055], [5.337, 7.829, 7.02], [5.314, 3.678, 10.692], [9.224, 0.166, 5.084], [0.92, 0.53, 0.188], [1.014, 10.485, 0.081], [5.432, 2.632, 3.354], [10.172, 3.917, 5.447], [4.328, 6.367, 0.56], [1.388, 8.19, 7.266], [4.791, 0.081, 9.985], [5.852, 10.356, 0.266], [7.481, 7.214, 2.173], [10.971, 5.938, 0.61], [2.864, 0.066, 3.482], [0.779, 2.439, 11.258], [6.932, 8.09, 13.693], [10.547, 1.751, 2.26], [6.785, 9.225, 10.165], [3.879, 8.767, 0.518], [11.452, 7.381, 7.857], [9.864, 7.546, 3.669], [7.96, 4.314, 11.738]], "Se": [[12.502, 5.224, 7.946], [4.464, 9.347, 8.619], [12.782, 2.145, 3.212], [13.718, 6.425, 11.176], [5.296, 0.337, 4.592], [5.74, 2.063, 8.824], [5.519, 5.723, 2.507], [0.389, 1.993, 8.911], [2.372, 8.897, 2.436], [0.831, 5.058, 4.69], [11.394, 5.796, 2.984], [4.589, 2.315, 12.911], [3.025, 4.542, 10.252], [0.096, 8.493, 5.114], [10.417, 13.212, 2.888], [3.37, 12.823, 8.428], [4.44, 3.764, 5.478], [2.307, 5.14, 0.265], [9.922, 5.564, 10.62], [4.246, 12.807, 1.192], [2.625, 8.656, 12.287], [2.968, 2.462, 2.386], [5.372, 10.805, 11.69], [12.946, 0.705, 12.125], [0.514, 11.961, 7.135], [8.946, 4.461, 0.357], [8.558, 5.799, 5.076], [10.805, 10.63, 5.966], [3.318, 11.181, 5.244], [11.344, 0.707, 6.313], [10.906, 9.877, 1.256], [3.616, 7.33, 5.451], [9.605, 12.41, 12.35], [8.82, 3.449, 7.558], [8.755, 8.699, 12.296], [0.159, 12.531, 1.69], [13.626, 8.12, 0.861], [1.472, 1.198, 5.538], [8.846, 2.454, 3.935], [11.411, 12.557, 9.306], [7.586, 11.277, 3.344], [13.064, 10.746, 12.132], [12.636, 4.15, 0.204], [8.777, 2.076, 11.115], [5.864, 6.335, 12.492], [2.34, 12.895, 12.48], [5.913, 5.77, 8.048], [7.928, 11.171, 9.117], [13.003, 8.957, 8.871], [7.41, 0.672, 1.213], [7.17, 8.911, 5.96]]}}, "run_times": ["melt and quench on a learned NEP in LAMMPS, and an anneal on PET-MAD-S 1.6, 6 runs (100 atoms): 728 to 749 s each on 4 vCPUs (Intel Xeon).", "r²SCAN+rVV10 relaxation in VASP, 6 runs (100 atoms): 637 to 1,868 s each on 16 vCPUs (AMD EPYC, Intel Xeon).", "r²SCAN response to a field in VASP, 3 runs (100 atoms): 1,366 to 2,094 s each on 16 vCPUs (AMD EPYC, Intel Xeon).", "r²SCAN+rVV10 force constants in VASP, 3 runs (100 atoms): 502 to 652 s each on 16 vCPUs (AMD EPYC).", "r²SCAN+rVV10 elastic constants in VASP, 6 runs (100 atoms): 637 to 1,465 s each on 16 vCPUs (AMD EPYC, Intel Xeon).", "HSE06 levels in VASP, 4 runs (100 atoms): 91 to 178 s each on 16 vCPUs (AMD EPYC, Intel Xeon).", "r²SCAN optical spectrum in VASP, 4 runs (100 atoms): 402 to 771 s each on 16 vCPUs (AMD EPYC, Intel Xeon).", "r²SCAN response to a field in VASP, with no result: 102 s on 16 vCPUs (Intel Xeon)."]}